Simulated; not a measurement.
{"property": "core-level binding energies and their shifts (XPS)", "surface": "bare Cu₂O(111)", "species": "SiH2(NHtBu)2 (bis(tert-butylamino)silane), after a reaction on the surface. It is split into C8H21N2Si (bonded to the surface's Cu and O) and OH (with O from the slab, with no bond to the surface). Within the adsorbate 1 Si–H bond opened. Within the slab 3 Cu–O bonds opened.", "structure_from": "r²SCAN+rVV10 in our DFT code relaxed it, after a search with a learned potential. That search was for the whole adsorbate and met this product on the way, so other products may lie lower, and the barrier to it wasn't calculated. In that functional it lies at -3.07 eV from the clean slab and the free adsorbate.", "series": ["Core levels of the products of the adsorption of the disubstituted silanes, SiH2X2, on bare Cu₂O(111), changing the group X", "Core levels of the products of the adsorption of SiH2(NHtBu)2 on bare oxides, changing the oxide"], "slab": "The slab was cut from the bulk crystal, with 4 trilayers, of which the lowest 2 are held. Its back is bare and relaxed. Here its cell has 32 O, 64 Cu, Si, 22 H, 8 C and 2 N in all, on 1.24 nm², which makes 0.81 of the added species per nm². This is the stoichiometric face, whose singly bonded Cu have sunk sideways, 1.6 Å from their sites, and move easily. A face without them may be more stable, and wasn't tried. The clean face is metastable, as a rearranged form of a slab of 96 atoms lies about 0.1 eV lower in r²SCAN+rVV10.", "definition": "A binding energy is the energy that takes one electron out of that atom's core shell, with the other electrons relaxed and the nuclei held, as in the main line of an X-ray photoelectron spectrum (XPS). It counts from the clean face's vacuum level, with the substrate's own lines held where they are on the clean face, as spectra are aligned in practice. A measured spectrum counts from the sample's Fermi level, and so lies several eV lower, so it's the distances between the lines here, the substrate's included, that compare with one. A shift is this line less the other, so that a positive one is a higher binding energy. Its initial-state part is the change in the depth of the shell's Kohn–Sham level without a hole, and its final-state part is the rest, which is negative where the hole is better screened. Satellites, multiplets and vibrations are left out.", "method": "Plane-wave PAW DFT in VASP 6.6.1, in r²SCAN, HSE06 and PBEsol, all on that one structure, with a cutoff of 450 eV, real-space projectors, Gaussian smearing of 0.05 eV, the Γ point, and the Coulomb kernel cut off across the vacuum. The PAW files are O, Cu, Si_GW, H, C and N_GW. Each energy is the difference of two self-consistent total energies, with and without the hole (ΔSCF). The hole is spherical and has no spin, and the rest of the core is frozen. The runs have no spin. The electron leaves the slab. Our own classical correction turns the thin slab, with a hole in every cell, into a thick solid with one hole. It treats the hole as a charge in a layered dielectric (after Komsa and Pasquarello, Phys. Rev. Lett. 110, 095505, 2013), whose permittivity is the slab's own answer to a field in r²SCAN. With a hole the bands' fillings are held, with few or no empty bands, so VASP's warnings of too few bands and of their order are expected. The energy is minimised until a step gains under 3 meV, or for at most 16 steps (twice, if those still gain over 30), in PBEsol from the ground state's orbitals, and then in each other functional from the last one's. That aims at the state which grows out of the ground state, though where the hole pulls an empty level down, electrons can drift into it. Charges are Bader's, from critic2, and count the hole's own. They're only a rough guide to a shift, since a hole makes its atom's basin swell, and the border between two atoms of one element moves easily. So a species' gain of Bader electrons overstates what the hole draws from the slab, most of all where its atom is bonded to the surface. A bond here is a distance within about 0.4 Å of the sum of two covalent radii. For H that is 0.3 Å, so a line's fragment may be named without an H that bridges to the surface.", "scale": "The calculation gives only differences, so each functional is made to match one measured line of each element, which no shift depends on: Si 2p3/2 at 107.1 eV in SiH4 gas (our estimate from the 107.3 eV that Ozaki et al., 2016 give for Si 2p, which we take for the doublet's centre); N 1s at 405.52 eV in NH3 gas (as given by Jana and Herbert, 2023); C 1s at 290.84 eV in CH4 gas (as given by Wang and Chong, 2025); Cu 2p3/2 at 932.7 eV from the Fermi level in copper (as given by the X-Ray Data Booklet), with HSE06 made to match r²SCAN on Cu(hfac)(vtms) gas instead; O 1s at 539.9 eV in H2O gas (as given by Ozaki et al., 2016). ", "known_errors": "Our lab check was on OH, water and small molecules on oxides, half of them on TiO₂. r²SCAN missed 14 measured shifts between two lines of one element in one sample by 0.30 eV on average, or 11% of their mean size (HSE06 by 0.31 eV and PBEsol by 0.29 eV), and by 1.1 at most, and had the right sign in 14 of the 14 of 0.2 eV or more. It missed 4 distances between lines of unlike elements by 0.34 eV on average, or 0.16% (HSE06 by 0.26 eV and PBEsol by 0.53 eV), and by 0.5 at most. That met our own marks. It had no case like this one, with such a species on this sort of substrate, so these values' errors may be larger. A transition metal's own line in a compound is less sure: r²SCAN missed 6 measured shifts of Ti, Cr, Fe and Co between gases by 0.45 eV on average, or 18% (HSE06 by 0.30 eV). The scale of Cu is set in a metallic crystal, and carries over to other materials less well. On such scales r²SCAN's binding energies of gases were off from measurements by -0.1 to +0.1 eV for Sn, -1.2 to -0.3 eV for Ti, -1.1 to -0.3 eV for Cr, +0.3 to +0.4 eV for Fe and +0.2 to +0.9 eV for Co (at most 0.3%), and no other element was tested. A distance between such a line and another element's has that error too, and shifts between like compounds should be surer. On the molecules by which we chose the PAW files, r²SCAN's shifts differed on average from those of all-electron PySCF, whose whole core relaxes, by 0.18 eV for Si (7%; 6 molecules; 0.11 eV in the final-state part alone), 0.04 eV for N (1%; 8 molecules; 0.02 eV in the final-state part alone), 0.05 eV for C (1%; 10 molecules; 0.03 eV in the final-state part alone), 0.09 eV for Cu (16%; 3 molecules; 0.10 eV in the final-state part alone) and 0.03 eV for O (2%; 8 molecules; 0.05 eV in the final-state part alone). In tests on a few insulators and semiconductors, a line moved by 0.03 eV on average and 0.16 at most with the holes twice as far apart, at the same coverage (21 holes, in PBEsol); by 0.03 eV on average and 0.10 at most with a thicker slab (9 holes, in PBEsol); by 0.01 eV on average and 0.08 at most with a finer k-mesh (15 holes, in PBEsol); by 0.03 eV on average and 0.13 at most with a cutoff of 600 eV and exact projectors (9 holes, in r²SCAN). Between our thin slabs of one compound, the distance of the substrate's own lines from each other varies by up to about 0.4 eV (0.7 in SrTiO₃). No shift of a surface species from a free molecule was checked against measurements, and such a one also has the error of the face's vacuum level. The lines are for this coverage, and include the field of the species in the other cells. In three PBEsol tests outside metals, a quarter of the coverage moved a line by 0.14 to 0.37 eV, or 14 to 27% of the species' change to the vacuum level. A line also depends on its structure: bonds 0.02 Å shorter moved one molecule's Hf 4f by 0.22 eV.", "doubts_on_the_structure": ["Its slab is in a rearranged form, 0.1 eV below that of the clean face whose lines are given here, and its energy counts from that lower one."], "substrate": {"about": "Its own lines are of a hole on one atom near the clean slab's middle, which is only 4 Å under its outermost atoms, moved by their initial-state shifts to the mean of that element's atoms there.", "binding_energy_eV": {"Cu 2p3/2": {"r²SCAN": 937.39, "HSE06": 937.46, "PBEsol": 937.4}, "O 1s": {"r²SCAN": 535.73, "HSE06": 535.67, "PBEsol": 536.01}}, "standard_deviation_of_those_atoms'_levels_in_r²SCAN_eV": {"Cu": 0.1, "O": 0.0}, "electronic_permittivity_in_the_slab's_middle_in_r²SCAN": 11.4, "change_of_the_vacuum_level_from_the_clean_face's_in_r²SCAN_eV": -1.12}, "lines": [{"line": "Si 2p3/2", "atom": "Si1", "which_is": "Si in C8H21N2Si, bonded to H and 2 N, and to O of the surface", "atoms_like_it_with_itself": 1, "bond_lengths_ang": {"H": [1.47], "N": [1.7, 1.81], "surface O": [1.63]}, "height_over_the_clean_face's_outermost_heavy_atom_ang": 2.4, "binding_energy_eV": {"r²SCAN": 106.98, "HSE06": 107.09, "PBEsol": 106.8}, "shifts": [{"from": "free SiH2(NHtBu)2's Si bonded to 2 H and 2 N", "eV": {"r²SCAN": 0.71, "HSE06": 0.78, "PBEsol": 0.59}, "initial-state_part_in_r²SCAN_eV": 2.01, "final-state_part_in_r²SCAN_eV": -1.3}], "in_r²SCAN": {"bader_charge_without_and_with_the_hole_e": [3.01, 2.79], "species'_gain_of_bader_electrons_with_the_hole": 0.35, "correction_for_the_hole's_images_already_included_eV": 2.78}}, {"line": "N 1s", "atom": "N2", "which_is": "N in C8H21N2Si, bonded to H, C and Si, and to Cu of the surface", "atoms_like_it_with_itself": 1, "bond_lengths_ang": {"H": [1.03], "C": [1.53], "Si": [1.81], "surface Cu": [1.99]}, "height_over_the_clean_face's_outermost_heavy_atom_ang": 1.6, "binding_energy_eV": {"r²SCAN": 404.54, "HSE06": 404.66, "PBEsol": 404.59}, "shifts": [{"from": "free SiH2(NHtBu)2's N bonded to H, C and Si", "eV": {"r²SCAN": 0.98, "HSE06": 1.1, "PBEsol": 0.93}, "initial-state_part_in_r²SCAN_eV": 2.81, "final-state_part_in_r²SCAN_eV": -1.83}], "in_r²SCAN": {"bader_charge_without_and_with_the_hole_e": [-1.46, -1.34], "species'_gain_of_bader_electrons_with_the_hole": 0.28, "correction_for_the_hole's_images_already_included_eV": 2.7}}, {"line": "C 1s", "atom": "C3", "which_is": "C in C8H21N2Si, bonded to 3 H and C, and to Cu of the surface", "atoms_like_it_with_itself": 1, "bond_lengths_ang": {"H": [1.09, 1.11, 1.12], "C": [1.54], "surface Cu": [2.3]}, "height_over_the_clean_face's_outermost_heavy_atom_ang": 1.4, "binding_energy_eV": {"r²SCAN": 290.06, "HSE06": 290.24, "PBEsol": 290.0}, "shifts": [{"from": "free SiH2(NHtBu)2's C bonded to 3 H and C", "eV": {"r²SCAN": -0.1, "HSE06": 0.07, "PBEsol": -0.18}, "initial-state_part_in_r²SCAN_eV": 2.09, "final-state_part_in_r²SCAN_eV": -2.19}], "in_r²SCAN": {"bader_charge_without_and_with_the_hole_e": [-0.08, -1.11], "species'_gain_of_bader_electrons_with_the_hole": 0.23, "correction_for_the_hole's_images_already_included_eV": 2.59}}, {"line": "N 1s", "atom": "N4", "which_is": "N in C8H21N2Si, bonded to H, C and Si", "atoms_like_it_with_itself": 1, "bond_lengths_ang": {"H": [1.02], "C": [1.47], "Si": [1.7]}, "hydrogen_bonds": ["donated to O, 2.21 Å from the H"], "height_over_the_clean_face's_outermost_heavy_atom_ang": 2.0, "binding_energy_eV": {"r²SCAN": 403.57, "HSE06": 403.65, "PBEsol": 403.57}, "shifts": [{"from": "free SiH2(NHtBu)2's N bonded to H, C and Si", "eV": {"r²SCAN": 0.01, "HSE06": 0.1, "PBEsol": -0.09}, "initial-state_part_in_r²SCAN_eV": 1.52, "final-state_part_in_r²SCAN_eV": -1.51}], "in_r²SCAN": {"bader_charge_without_and_with_the_hole_e": [-1.63, -1.39], "species'_gain_of_bader_electrons_with_the_hole": 0.2, "correction_for_the_hole's_images_already_included_eV": 2.74}}, {"line": "C 1s", "atom": "C5", "which_is": "C in C8H21N2Si, bonded to N and 3 C", "atoms_like_it_with_itself": 2, "bond_lengths_ang": {"N": [1.47], "C": [1.53, 1.53, 1.54]}, "height_over_the_clean_face's_outermost_heavy_atom_ang": 2.5, "binding_energy_eV": {"r²SCAN": 291.6, "HSE06": 291.74, "PBEsol": 291.61}, "shifts": [{"from": "free SiH2(NHtBu)2's C bonded to N and 3 C", "eV": {"r²SCAN": 0.2, "HSE06": 0.27, "PBEsol": 0.1}, "initial-state_part_in_r²SCAN_eV": 1.59, "final-state_part_in_r²SCAN_eV": -1.39}], "in_r²SCAN": {"bader_charge_without_and_with_the_hole_e": [0.47, -0.67], "species'_gain_of_bader_electrons_with_the_hole": 0.19, "range_of_the_like_atoms'_initial-state_shifts_from_this_one_eV": [0.0, 0.06], "correction_for_the_hole's_images_already_included_eV": 2.84}}, {"line": "C 1s", "atom": "C6", "which_is": "C in C8H21N2Si, bonded to 3 H and C", "atoms_like_it_with_itself": 5, "bond_lengths_ang": {"H": [1.09, 1.09, 1.1], "C": [1.52]}, "height_over_the_clean_face's_outermost_heavy_atom_ang": 1.7, "binding_energy_eV": {"r²SCAN": 289.76, "HSE06": 289.8, "PBEsol": 289.69}, "shifts": [{"from": "free SiH2(NHtBu)2's C bonded to 3 H and C", "eV": {"r²SCAN": -0.4, "HSE06": -0.37, "PBEsol": -0.49}, "initial-state_part_in_r²SCAN_eV": 1.35, "final-state_part_in_r²SCAN_eV": -1.75}], "in_r²SCAN": {"bader_charge_without_and_with_the_hole_e": [-0.02, -1.12], "species'_gain_of_bader_electrons_with_the_hole": 0.17, "range_of_the_like_atoms'_initial-state_shifts_from_this_one_eV": [-0.27, 0.09], "correction_for_the_hole's_images_already_included_eV": 2.68}}, {"line": "Cu 2p3/2", "atom": "Cu7", "which_is": "surface Cu bonded to O and H, and to C of the species", "atoms_like_it_with_itself": 1, "bond_lengths_ang": {"O": [1.9], "H": [1.91], "species C": [2.3]}, "height_over_the_clean_face's_outermost_heavy_atom_ang": -0.7, "binding_energy_eV": {"r²SCAN": 937.63, "HSE06": 937.82, "PBEsol": 937.6}, "shifts": [{"from": "the substrate's own line", "eV": {"r²SCAN": 0.23, "HSE06": 0.36, "PBEsol": 0.2}, "initial-state_part_in_r²SCAN_eV": -0.23, "final-state_part_in_r²SCAN_eV": 0.46}], "in_r²SCAN": {"bader_charge_without_and_with_the_hole_e": [0.49, 0.99], "correction_for_the_hole's_images_already_included_eV": 2.32}}, {"line": "O 1s", "atom": "O8", "which_is": "surface O bonded to H, and to Si of the species", "atoms_like_it_with_itself": 1, "bond_lengths_ang": {"H": [0.98], "species Si": [1.63]}, "height_over_the_clean_face's_outermost_heavy_atom_ang": 2.0, "binding_energy_eV": {"r²SCAN": 536.94, "HSE06": 537.01, "PBEsol": 536.87}, "shifts": [{"from": "the substrate's own line", "eV": {"r²SCAN": 1.21, "HSE06": 1.34, "PBEsol": 0.87}, "initial-state_part_in_r²SCAN_eV": -0.57, "final-state_part_in_r²SCAN_eV": 1.78}], "in_r²SCAN": {"bader_charge_without_and_with_the_hole_e": [-1.5, -1.03], "correction_for_the_hole's_images_already_included_eV": 2.67}}, {"line": "Cu 2p3/2", "atom": "Cu9", "which_is": "surface Cu bonded to O, and to N of the species", "atoms_like_it_with_itself": 1, "bond_lengths_ang": {"O": [1.89], "species N": [1.99]}, "height_over_the_clean_face's_outermost_heavy_atom_ang": -0.3, "binding_energy_eV": {"r²SCAN": 937.66, "HSE06": 937.79, "PBEsol": 937.63}, "shifts": [{"from": "the substrate's own line", "eV": {"r²SCAN": 0.27, "HSE06": 0.33, "PBEsol": 0.23}, "initial-state_part_in_r²SCAN_eV": 0.01, "final-state_part_in_r²SCAN_eV": 0.26}], "in_r²SCAN": {"bader_charge_without_and_with_the_hole_e": [0.55, 1.09], "correction_for_the_hole's_images_already_included_eV": 2.36}}, {"line": "Cu 2p3/2", "atom": "Cu10", "which_is": "surface Cu bonded to O", "atoms_like_it_with_itself": 3, "bond_lengths_ang": {"O": [1.91]}, "height_over_the_clean_face's_outermost_heavy_atom_ang": -1.0, "binding_energy_eV": {"r²SCAN": 937.54, "HSE06": 937.69, "PBEsol": 937.51}, "shifts": [{"from": "the substrate's own line", "eV": {"r²SCAN": 0.14, "HSE06": 0.22, "PBEsol": 0.11}, "initial-state_part_in_r²SCAN_eV": 0.16, "final-state_part_in_r²SCAN_eV": -0.02}], "in_r²SCAN": {"bader_charge_without_and_with_the_hole_e": [0.2, 0.7], "range_of_the_like_atoms'_initial-state_shifts_from_this_one_eV": [-0.03, 0.09], "correction_for_the_hole's_images_already_included_eV": 2.27}}], "agreement_of_the_functionals": {"shifts_whose_sign_they_agree_on": 8, "shifts_whose_sign_they_disagree_on": 0, "other_shifts_within_0.1_eV_of_zero_in_one_or_more": 2, "their_mean_span": "0.19 eV, or 45% of the shifts' mean size"}, "clean_face's_top_atoms'_binding_energies_in_r²SCAN_eV": ["O bonded to 3 Cu, 0.0 Å deep: 535.11", "Cu bonded to 2 O, 0.7 Å deep: 937.66", "O bonded to 4 Cu, 1.1 Å deep: 536.13", "Cu bonded to O, 1.2 Å deep: 937.54", "O bonded to 4 Cu, 2.5 Å deep: 535.58"], "structure": {"about": "In Å, with z along the outward normal. The atoms with lines are numbered, and the rest of the species and the slab's nearest atoms follow.", "cell_ang": [[11.965, 0.0, 0.0], [-5.982, 10.362, 0.0], [0.0, 0.0, 24.0]], "atoms": ["Si1 0.00 0.00 0.00", "N2 -1.49 0.72 -0.74", "C3 3.57 0.51 -0.94", "N4 1.24 1.11 -0.38", "C5 2.62 1.09 0.13", "C6 -3.91 1.13 -0.69", "Cu7 3.17 -0.17 -3.10", "O8 0.19 -1.57 -0.40", "Cu9 -1.73 0.39 -2.69", "Cu10 1.64 -2.20 -3.40", "H -0.18 -0.09 1.46", "C -2.76 0.51 0.08", "C -3.00 -0.98 0.26", "C -2.66 1.24 1.43", "H -4.85 1.01 -0.15", "H -3.75 2.20 -0.86", "H -4.02 0.64 -1.66", "H -2.21 -1.45 0.86", "H -3.95 -1.14 0.76", "H -3.03 -1.48 -0.71", "H -3.62 1.18 1.93", "H -2.42 2.30 1.28", "H -1.91 0.80 2.08", "H -1.35 1.73 -0.78", "C 3.05 2.52 0.44", "C 2.71 0.22 1.38", "H 2.99 3.15 -0.44", "H 2.41 2.94 1.22", "H 4.09 2.54 0.80", "H 2.08 0.62 2.17", "H 2.41 -0.81 1.18", "H 3.74 0.21 1.74", "H 3.61 1.22 -1.79", "H 3.20 -0.50 -1.22", "H 4.59 0.38 -0.59", "H 1.14 1.69 -1.21", "H 0.38 -1.77 -1.33", "O -2.23 0.31 -4.51", "O 3.76 0.26 -4.86", "O 3.31 -3.13 -3.44", "O 0.98 1.90 -3.41", "Cu 6.47 0.42 -3.32", "Cu -0.73 -1.98 -3.35", "Cu 0.69 -0.02 -3.41", "O -8.22 4.11 -2.58", "Cu -3.55 3.08 -3.24", "Cu 0.82 -3.09 -5.68", "Cu 4.83 -2.18 -3.03", "Cu 0.05 -4.30 -3.47", "Cu -9.53 3.06 -3.29", "O 6.26 -1.22 -2.54", "Cu 2.23 -0.54 -5.57", "O -5.21 2.28 -3.44", "O -2.01 3.77 -2.54", "Cu -0.56 2.91 -3.19", "Cu 7.72 -2.12 -3.15", "Cu 3.68 -3.19 -5.27", "Cu -6.70 3.35 -3.19", "O 9.45 -2.74 -3.43", "Cu -0.81 -0.48 -5.46"]}, "run_times": ["the ground state of a slab in VASP, in PBEsol and then r²SCAN and then HSE06, with its answer to a field (129 atoms): 2,944 s on 16 vCPUs (AMD EPYC).", "a core hole of a slab in VASP, in PBEsol and then r²SCAN and then HSE06, 10 runs (129 atoms): 1,898 to 2,803 s each on 16 vCPUs (AMD EPYC, Intel Xeon)."]}